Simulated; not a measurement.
{"title": "Mo dissolved in Nb₂N", "series": ["Guests in Nb₂N, between the sites", "Guests in Nb₂N, on the Nb site", "Mo in conducting nitrides, between the sites", "Mo in conducting nitrides, on a metal's site"], "method": "Plane-wave PAW DFT in our DFT code, in a neutral periodic cell of the ideal crystal, of fixed size, at 0 K, with no zero-point energy or spin–orbit coupling. The learned potential PET-OMat-S 1.0 proposed starting structures, and gives none of the values. r²SCAN relaxed them with quicker settings: a 2×2×2 k-mesh, a smearing of 0.2 eV, coarser grids, larger cores for a host's late metals, and plane waves that fade out around 390 eV. r²SCAN's energies are single points at those structures, on a 6×6×6 mesh (interpolated from a coarser one) with that cutoff at 510 eV and a search for lower electronic and magnetic states, and are extrapolated from a smearing of 0.1 eV to none. PBEsol, RPBE and optB86b-vdW gave single points on the coarse mesh, with spin only where r²SCAN has moments and with those structures stretched to each one's own lattice, and take r²SCAN's correction for the mesh.", "definitions": "A solution energy is that of putting one guest atom in the crystal, and is positive where that costs energy. The guest comes from body-centred cubic Mo. A removed host atom goes to a reservoir at either of two limits. Each is where the host meets that pure element (body-centred cubic Nb; N₂ gas) or, if that comes first, where the other element's vacancies cost nothing. Each method has its own limits, which are named as in r²SCAN. These are outer bounds, which ignore antisites, the host's other compounds and any that the guest would form. A relaxation volume is by how much the defect would swell the crystal at a fixed shape (which the bulk modulus also assumes), from the cell's pressure. The strain energy is roughly what that swelling would take off the solution energy, and hasn't been taken off. A route's highest saddle includes the making of any vacancy, and so is its activation energy in equilibrium, along its easiest direction. Routes and sites that aren't listed aren't compared, and may be lower.", "known_errors": "These solution energies haven't been checked against measurements. Interstitials' barriers in compounds haven't been checked against measurements. In compounds, activation energies were on average 51% off the measured ones, and 9 of 10 were too high. That misses our mark for the values. In tests, a final mesh 1.6 times as dense moved 9 solution energies by 0.03 eV on average (0.9% of their size, and 0.06 eV at most). Cells of twice the size moved 15 solution energies by 0.05 eV on average (1.4% of their size, and 0.19 eV at most). VASP in our DFT code's place moved 9 solution energies by 0.01 eV on average (0.3% of their size, and 0.03 eV at most).", "doubts": ["Some of these results are doubtful; see the notes after them."], "host": {"name": "Nb₂N", "structure": "ε-Fe₂N type, a hexagonal metal with half its octahedral holes filled", "space_group": "P-31m (162)", "r²SCAN lattice constants, Å": [5.304, 5.304, 4.977], "r²SCAN bulk modulus, GPa": 270, "supercell": "108 sites, at least 11.72 Å from their images", "formation energy, eV per atom": {"r²SCAN": -1.05, "PBEsol": -1.07, "RPBE": -0.81, "optB86b-vdW": -1.05}, "r²SCAN mean Bader charges, e": {"Nb": 0.89, "N": -1.78}, "r²SCAN chemical potentials, in eV from the pure elements'": {"Nb-rich": {"Nb": 0.0, "N": -3.15}, "N-rich": {"Nb": -1.58, "N": 0.0}}}, "sites": {"on the Nb site": {"solution energy, eV": {"against pure Nb": {"r²SCAN": 1.1, "PBEsol": 0.99, "RPBE": 0.99, "optB86b-vdW": 0.99}, "Nb-rich": {"r²SCAN": 1.1, "PBEsol": 0.99, "RPBE": 0.99, "optB86b-vdW": 0.99}, "N-rich": {"r²SCAN": -0.48, "PBEsol": -0.62, "RPBE": -0.23, "optB86b-vdW": -0.59}}, "agreement": "r²SCAN, PBEsol, RPBE and optB86b-vdW put its value against pure Nb from 0.99 to 1.10 eV, a spread of 10% of r²SCAN's value.", "in r²SCAN": {"guest's nearest atoms' distances, Å": {"N": [2.11, 2.15, 2.15]}, "guest's Bader charge, e": 0.35, "guest's Bader volume, Å³": 16.6, "guest's moment, μB": 0.0, "relaxation volume, Å³": -2.0, "those distances in the perfect crystal, Å": {"N": [2.16, 2.17, 2.17]}, "guest's distance from the site, Å": 0.04, "largest move of a host atom, Å": 0.04, "strain energy of the fixed cell, eV": 0.0, "atoms around the guest (x y z from it, Å)": "N -0.86 1.48 1.24; N 1.77 -0.02 -1.23; N -0.87 -1.54 -1.23; Nb 0.01 3.02 0.01; Nb -2.62 1.50 0.01; Nb -1.74 -0.04 2.47; Nb 0.91 1.49 2.47; Nb 2.64 1.48 0.03; Nb -2.61 -1.55 0.03; Nb 0.90 1.50 -2.48; Nb -1.74 -0.03 -2.48; Nb 0.89 -1.55 2.49; Nb 2.65 -1.54 0.01; Nb 0.01 -3.07 0.01; Nb 0.90 -1.56 -2.49"}}, "added, as an interstitial": {"solution energy, eV": {"r²SCAN": 6.65, "PBEsol": 6.72, "RPBE": 6.48, "optB86b-vdW": 6.52}, "agreement": "r²SCAN, PBEsol, RPBE and optB86b-vdW put it from 6.48 to 6.72 eV, a spread of 4% of r²SCAN's value.", "in r²SCAN": {"form": "The guest lies off the sites, 1.15 Å from the nearest. Empty or shared sites: N (1.1 Å from the guest), Nb (1.5 Å from the guest), N (3.0 Å from the guest). An atom of Nb (2.2 Å from the guest) lies off the sites, 2.12 Å from an atom of N. An atom of N (3.2 Å from the guest) lies off the sites, 2.12 Å from an atom of Nb. An atom of N (4.5 Å from the guest) lies off the sites, 2.13 Å from an atom of Nb.", "guest's nearest atoms' distances, Å": {"Nb": [2.21, 2.36, 2.36, 2.82]}, "guest's Bader charge, e": -0.96, "guest's Bader volume, Å³": 18.9, "guest's moment, μB": 0.0, "relaxation volume, Å³": 19.9, "atoms around the guest (x y z from it, Å)": "Nb 1.21 1.86 -0.06; Nb -2.28 -0.51 0.29; Nb 0.82 -2.22 -0.02; Nb -0.97 1.29 -2.31; Nb 1.68 -0.27 -2.37; Nb -0.93 1.32 2.56; Nb 1.66 -0.22 2.56; Nb -1.00 -1.80 -2.31; N -0.05 2.93 1.27; Nb -0.94 -1.74 2.56; N 2.65 1.36 1.41; Nb -1.86 2.78 0.10; N -2.77 1.29 1.38; N 2.59 -1.80 -1.15; Nb 3.40 -0.25 0.13", "strain energy of the fixed cell, eV": 0.23}}}, "compared": {"Nb-rich": {"lowest of these sites": {"r²SCAN": "Nb site", "PBEsol": "Nb site", "RPBE": "Nb site", "optB86b-vdW": "Nb site"}, "each route's highest saddle over the guest on its lowest site, eV": {"as an interstitial": {"r²SCAN": 6.88, "PBEsol": 7.01, "RPBE": 6.72, "optB86b-vdW": 6.77}, "by Nb vacancies": {"r²SCAN": 5.97, "PBEsol": 6.37, "RPBE": 5.58, "optB86b-vdW": 6.14}}, "lowest of these routes": {"r²SCAN": "by Nb vacancies", "PBEsol": "by Nb vacancies", "RPBE": "by Nb vacancies", "optB86b-vdW": "by Nb vacancies"}}, "N-rich": {"lowest of these sites": {"r²SCAN": "Nb site", "PBEsol": "Nb site", "RPBE": "Nb site", "optB86b-vdW": "Nb site"}, "each route's highest saddle over the guest on its lowest site, eV": {"as an interstitial": {"r²SCAN": 8.46, "PBEsol": 8.61, "RPBE": 7.94, "optB86b-vdW": 8.35}, "by Nb vacancies": {"r²SCAN": 4.39, "PBEsol": 4.76, "RPBE": 4.36, "optB86b-vdW": 4.56}}, "lowest of these routes": {"r²SCAN": "by Nb vacancies", "PBEsol": "by Nb vacancies", "RPBE": "by Nb vacancies", "optB86b-vdW": "by Nb vacancies"}}}, "notes_on_the_results": {"doubts": ["With the quicker settings r²SCAN also found a structure 0.69 eV under the lowest interstitial, in which the defect has come apart or disordered the host. It isn't counted.", "The route as an interstitial has doubts, which its own record lists.", "The route by Nb vacancies has doubts, which its own record lists."]}, "run_times": ["r²SCAN relaxation of the perfect supercell, in our DFT code (108 atoms): 61 s on 16 vCPUs (AMD EPYC).", "r²SCAN single points at the full cutoff, on the fine mesh with a search for lower electronic states, and on the coarse mesh, in our DFT code, 9 runs (108 to 109 atoms): 679 to 2,126 s each on 16 vCPUs (AMD EPYC, Intel Xeon).", "single points in PBEsol, RPBE, optB86b-vdW, in our DFT code, 3 runs (108 to 109 atoms): 146 to 1,293 s each on 8 vCPUs (AMD EPYC).", "relaxations of a reference crystal or molecule in each functional, in our DFT code, 8 runs (1 to 9 atoms): 6 to 87 s each on 8 vCPUs (AMD EPYC).", "a search for single sites' forms with the learned potential PET-OMat-S 1.0, which only proposes structures (108 atoms): 66 s on 4 vCPUs (AMD EPYC).", "r²SCAN relaxations of one site, in our DFT code (108 atoms): 411 s on 8 vCPUs (Intel Xeon).", "a search for forms and paths with the learned potential PET-OMat-S 1.0, which only proposes structures (109 atoms): 2,515 s on 8 vCPUs (AMD EPYC).", "a stretch of the search for the lowest path, which is many r²SCAN relaxations and elastic bands, in our DFT code, 6 runs (109 atoms): 455 to 5,334 s each on 16 vCPUs (AMD EPYC, Intel Xeon).", "single points in HSE06, in our DFT code (109 atoms): 51 s on one H100."]}